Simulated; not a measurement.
{"formula": "CaAcBiTe", "space_group": "R3m", "property": "spin–orbit splittings at the band edges", "method": {"name": "r²SCAN with spin–orbit coupling", "program": "dft", "known_error": "In our tests on 11 semiconductors with no atom heavier than tellurium, r²SCAN's split-off energies were typically 5% under the measured ones (in Carrier and Wei, arXiv:cond-mat/0403409), while its gaps are usually too narrow, and its spin splittings have had only one test against measurement (Sakano et al., arXiv:1205.3005)."}, "notes": ["The bands, and so the gap, were made self-consistent with spin–orbit coupling, with no atom moved.", "Coordinates of k are in the reciprocal axes of the conventional cell.", "The remaining notes are on the crystal's structure and ground state.", "The ground state's two gaps alone don't show whether spin–orbit coupling has inverted the bands.", "Without spin–orbit coupling, the gap in r²SCAN+rVV10 of a compound of Pb, Bi or Po can be far wider than the real one, as it is in PbTe and Bi₂Te₃.", "With spin–orbit coupling a gap in r²SCAN+rVV10 is usually too narrow, unless the bands are inverted, so it needn't be nearer the real one than the gap without."], "caution": "Some of these results are doubtful; see the notes after them.", "structure": {"cell": {"a": 4.73, "c": 22.679}, "sites": [["Ca", "3a", 0, 0, 0], ["Ac", "3a", 0, 0, 0.4941], ["Bi", "3a", 0, 0, 0.7434], ["Te", "3a", 0, 0, 0.2517]], "relaxed_in": "r²SCAN+rVV10", "starting_structure": "a calculated one from the Alexandria database"}, "values": {"r²SCAN_gap_without_the_coupling_eV": 0.65, "r²SCAN_gap_with_the_coupling_eV": 0.18, "valence_top_at": "Γ", "conduction_bottom_at": "near k = (0.01, 0.49, 1.01)", "valence_split_off_energy_eV": 1.6, "valence_spin_splitting_meV": 0, "valence_spin_splitting_coefficient_α_eV_Å": "under 0.05", "conduction_spin_splitting_meV": 22, "conduction_spin_splitting_coefficient_α_eV_Å": 0.63}, "ground_state": {"method": "r²SCAN+rVV10", "program": "dft", "energy_above_hull_meV_per_atom": 70, "magnetic_order": "none"}, "notes_on_the_results": {"notes": ["In so narrow a gap the coupling may have inverted the bands, which this calculation doesn't check.", "Without the coupling, the valence edge at Γ has three levels within 175 meV. With it, the second pair of levels there lies 162 meV lower than the first, and the third 1.69 eV lower. That fits one threefold level which the crystal field has split, with a split-off energy of 1.60 eV, though the levels' orbitals weren't examined.", "Without the coupling, the conduction edge isn't a threefold level that lies clear of the other bands, so it gets no split-off energy.", "Spins at the valence edge: the band's two branches lie within 1 meV of each other. Near Γ they have no splitting that is linear in k, or one with a coefficient under 0.05 eV Å. The fit gives about 0.008, which is too small to be resolved here.", "Spins at the conduction edge: the band's two branches lie 22 meV apart. The edge lies 0.017 Å⁻¹ from the zone-boundary point k = (0, 0.5, 1), where time reversal makes them meet, and 5.5 meV lower than the band there. Near that point they part by 2αk, with a linear coefficient α of 0.63 eV Å along [1 0 0] and next to nothing across it. The spins keep mostly to one axis, roughly along [1 2 0]. Their component along it makes up 99% of their squared length, with each direction of k weighted by its splitting squared. The points that are equivalent to it, or nearly, have other axes, and over them all the share is 40%. Rashba's pattern makes up 54% of the spins' squared length, with the same weights."]}, "run_times": {"this_property": ["r²SCAN single point, 2 runs (4 atoms): 7 s (64 k-points) and 12 s (256 k-points) on 4 vCPUs (Intel Xeon).", "r²SCAN single point with band energies, 2 runs (4 atoms, 196 k-points): 15 s (bands at 8 k-points) and 30 s (bands at 98 k-points) on 4 vCPUs (Intel Xeon).", "r²SCAN+SOC single point with band energies (4 atoms, 108 k-points, with a search for the band edges over many further k-points): 65 s on 16 vCPUs (Intel Xeon).", "Together these used 22 vCPU-minutes."]}}